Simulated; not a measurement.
{"formula": "Li2ZrBr6", "space_group": "P-31m", "property": "refractive index and optical absorption", "method": {"name": "r²SCAN+rVV10 by independent particles, moved to HSE06's gap, without excitons, local fields, phonons or spin–orbit coupling", "program": "dft", "known_error": "In our tests on 54 crystals with direct gaps over 1.2 eV, it missed the refractive index measured below the gap by 3% on average, while Abbe numbers were about a quarter too high, and absorption near the edge was often only half the measured."}, "notes": ["Local fields would lower the index and the absorption most for light polarised perpendicular to its layers. In our tests on four layered semiconductors, that index less the one within the layers was 0.2 to 0.6 too high, so a large birefringence may be half the real one, and a small one many times too small or of the wrong sign.", "The onsets share the error of HSE06's gap. In our tests on 150 semiconductors to which it gave 1 to 4 eV, HSE06 missed the measured gap by 0.3 eV on average, and was up to about 1 eV too narrow in ionic ones.", "The remaining notes are on the crystal's structure and ground state.", "The gap of a halide in r²SCAN+rVV10 is typically 25 to 35% too narrow, by our tests."], "caution": "Some of these results are doubtful; see the notes after them.", "structure": {"cell": {"a": 6.65, "c": 6.247}, "sites": [["Li", "2c", "1/3", "2/3", 0], ["Zr", "1a", 0, 0, 0], ["Br", "6k", 0.3241, 0, 0.2428]], "relaxed_in": "r²SCAN+rVV10", "starting_structure": "a calculated one, made by putting other elements into a structure from the Materials Project or the Crystallography Open Database and relaxing it with the learned potential PET-OMat"}, "values": {"refractive_index_at_long_wavelengths": 2.0, "electronic_permittivity": 3.99, "refractive_index_at_589_nm": 2.08, "refractive_index_at_589_nm_by_polarisation": {"across c": 2.08, "along c": 2.06}, "birefringence_at_long_wavelengths": 0.02, "birefringence_at_589_nm": 0.019, "abbe_number": 16, "onset_of_direct_absorption_at_1_per_μm_eV": 3.88, "onset_above_band_gap_eV": 0.08, "onset_of_direct_absorption_at_10_per_μm_eV": 4.06, "direct_absorption_at_589_nm_per_μm": 0, "efficiency_of_an_ideal_solar_cell_0.5_μm_thick_by_direct_absorption_percent": 0.1}, "ground_state": {"method": "r²SCAN+rVV10", "program": "dft", "energy_above_hull_meV_per_atom": 0, "magnetic_order": "none"}, "notes_on_the_results": {"notes": ["Every transition is moved up by 0.74 eV, which makes the least direct gap 3.87 eV, as in HSE06. The band gap in HSE06 is 3.80 eV, and without phonons nothing is absorbed between the two.", "The transition across r²SCAN+rVV10's least direct gap, at Γ, is weak: its Kane energy 2|p|²/m is 0.59 eV, as a mean over polarisations (0.00 across c and 1.8 along c). The first transition at that point whose mean Kane energy is 1 eV or more lies 0.42 eV higher.", "Some polarisation reaches 1 per μm at 3.87 eV, and at 3.99 eV all of them do, a spread of 0.12 eV. By axis, it is first reached at 3.99 eV across c and 3.87 eV along c.", "Up to 11 eV, the mean ε₂, smoothed by 0.1 eV, has peaks of 5.5 at 4.3 eV, 4.1 at 6.7 eV, 3.4 at 7.7 eV and 5.1 at 10.6 eV.", "Spin–orbit coupling, which is left out, narrows the least direct gap by 0.17 eV, and may move the onsets by as much."]}, "run_times": {"this_property": ["HSE06 single point with band energies (9 atoms, 3×3×3 k-mesh, bands at 5 k-points): 5 s on 16 vCPUs (AMD EPYC 9R45).", "r²SCAN+rVV10 single point with independent-particle optics (9 atoms, 81 k-points, 79 bands, k·p interpolation between the k-points): 54 s on 4 vCPUs (Intel Xeon).", "r²SCAN+rVV10 single point with independent-particle optics (9 atoms, 81 k-points, 1 k-point for the optics, 25 empty bands): 28 s on 4 vCPUs (Intel Xeon).", "Together these used 6.8 vCPU-minutes."]}}